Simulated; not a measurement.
{"formula": "Ho3Al2", "space_group": "P4_2/mnm", "property": "electric field gradients and quadrupole couplings", "method": {"name": "r²SCAN", "program": "our DFT code", "known_error": "These runs use our DFT code's usual PAW data, as the ground state did."}, "notes": ["The gradients are for atoms at rest. Vzz is the tensor's principal value of largest size. A coupling is the size of eQVzz/h, for the isotope's tabulated quadrupole moment Q (Stone, IAEA, INDC(NDS)-0833, 2021). A site's number counts its element's sites in the structure's order.", "The gradients are those of the magnetic state, whose order, uneven filling of the orbitals or slight distortion can give a site a gradient or an asymmetry that the structure's symmetry forbids. Where it makes a site's atoms differ, the largest is given. An NQR line leaves out the hyperfine field of that order, which would split it.", "In our tests on five metals of lanthanides with 4f in the core, each relaxed in both codes, our DFT code's and VASP's gradients at atoms other than the lanthanide and Pt differed by up to a quarter, and small ones and their asymmetries by more.", "Any hyperfine field from the 4f moments of Ho is left out.", "The remaining notes are on the crystal's structure and ground state.", "Ho is calculated as trivalent, with its 4f electrons held in the core, so their moment and levels are left out. Its PAW file is pslibrary's, regenerated with an added f projector that was set by agreement with VASP."], "caution": "Some of these results are doubtful; see the notes after them.", "values": {"sites": {"Ho1": {"Vzz_1e21_V_per_m2": null}, "Ho2": {"Vzz_1e21_V_per_m2": null}, "Ho3": {"Vzz_1e21_V_per_m2": null}, "Al": {"Vzz_1e21_V_per_m2": 1.38, "asymmetry": 0.63, "Vzz_axis": "along c (towards a neighbouring Al)", "isotope": "27Al", "quadrupole_coupling_size_MHz": 4.89, "highest_NQR_line_MHz": 1.38}}}, "structure": {"cell": {"a": 8.17, "c": 7.557}, "sites": [["Ho", "4d", 0, 0.5, 0.25], ["Ho", "4f", 0.1511, 0.1511, 0], ["Ho", "4g", 0.2979, 0.7021, 0], ["Al", "8j", 0.3815, 0.3815, 0.1958]], "relaxed_in": "r²SCAN", "starting_structure": "a calculated one from the Materials Project"}, "ground_state": {"method": "r²SCAN", "program": "our DFT code", "energy_above_hull_meV_per_atom": null, "magnetic_order_without_4f_moments": "antiferromagnetic"}, "notes_on_the_results": {"notes": ["In 10²¹ V/m², Vzz comes out as +6.69 (asymmetry 0.04) at Ho1, −13.0 (asymmetry 0.23) at Ho2 and +16.2 (asymmetry 0.22) at Ho3. That isn't given as a value, since the 4f electrons are frozen as a round shell, which leaves out their own gradient.", "The remaining notes are on the crystal's structure and ground state.", "Only some starts reach its moments, and DFT often gives such a metal moments that the real one lacks, so this one's may not be real.", "We don't give the energy above the hull, which is in doubt."]}, "run_times": {"this_property": ["Our DFT code, r²SCAN single point with electric field gradients (20 atoms, 392 k-points, spin-polarised): 9.3 min on 16 vCPUs (Intel Xeon).", "Our DFT code, r²SCAN single point with electric field gradients on a coarser k-mesh as a check (20 atoms, 200 k-points, spin-polarised): 11 min on 4 vCPUs (Intel Xeon).", "Together these used 3.2 vCPU-hours."]}}